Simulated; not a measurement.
{"formula": "CaMnSi2O6", "space_group": "C2/c", "property": "Bader charges", "method": {"name": "r²SCAN+U (U = 1.7 eV on Mn), with Bader's analysis of the density", "program": "our DFT code", "known_error": "In our tests on over 100 crystals, our DFT code's and VASP's mean charges of an element differed by 0.01 e in the median, and by about 0.3 e at most, in perchlorates, where our DFT code's match a calculation with all the electrons."}, "notes": ["Sites are numbered by element in the order of the structure's list, and are given only where an element's atoms differ by 0.05 e or more.", "A Bader charge is not an oxidation state: in a salt it's usually smaller, and in an alloy it also counts how the atoms share the space.", "Our own script averages the atoms' charges, and gives any maximum of the density on a bond between two like atoms of a non-metal or metalloid to those atoms.", "The remaining notes are on the crystal's structure and ground state.", "In our tests on oxides of divalent Mn or Ni, the gap in r²SCAN with a U was mostly too narrow, by up to 1.8 eV.", "r²SCAN+U can choose the wrong magnetic order, or give one to a crystal that really has none."], "structure": {"cell": {"a": 9.952, "b": 9.127, "c": 5.287, "beta": 105.08}, "sites": [["Ca", "4e", 0, 0.1987, 0.25], ["Mn", "4e", 0, 0.5951, 0.25], ["Si", "8f", 0.2125, 0.092, 0.7619], ["O", "8f", 0.1206, 0.4067, 0.1548], ["O", "8f", 0.1367, 0.2434, 0.6703], ["O", "8f", 0.1519, 0.0191, 0.0012]], "relaxed_in": "r²SCAN+U (U = 1.7 eV on Mn)", "starting_structure": "a measured one from the Crystallography Open Database"}, "values": {"mean_charges_e": {"Ca": 1.64, "Mn": 1.58, "Si": 3.31, "O": -1.64}, "charges_of_unlike_sites_e": {"O1": -1.61, "O2": -1.61, "O3": -1.7}, "mean_basin_volumes_Å3": {"Ca": 11.9, "Mn": 9.5, "Si": 2.8, "O": 14.8}}, "ground_state": {"method": "r²SCAN+U", "program": "our DFT code", "energy_above_hull_meV_per_atom": 0, "magnetic_order": "antiferromagnetic"}, "run_times": {"this_property": ["Our DFT code, r²SCAN+U single point with Bader charges (20 atoms, 180 k-points, spin-polarised): 27 s on 16 vCPUs (AMD EPYC)."]}}